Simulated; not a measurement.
{"formula": "BiRuSe", "space_group": "P2_1/c", "property": "point defect", "of": {"defect": "Se vacancy"}, "method": {"name": "r²SCAN supercell at one k-point, searched from several starting structures in PBEsol, corrected for its size, and set against HSE06's band edges", "program": "VASP 6.6.1, with our DFT code for the band edges and the permittivity, and pydefect 0.10.1 for the correction", "known_error": "Seven anion vacancies' levels were 0.6 eV from measured ones on average; formation energies were 0.5 eV off for Schottky and Frenkel pairs, nearly all in halides, and a like calculation of neutral oxygen vacancies was 0.8 eV off."}, "notes": ["Charges from +4 to −2 were calculated, in a supercell of 48 atoms whose images lie 9.7 Å apart. There, at one mean-value k-point, away from Γ, VASP relaxed 16 defect structures with PBEsol, and then, with r²SCAN, the best at each charge that the defect held. A relaxation stops, often at its first step in the second functional, once it is predicted to gain under 4 meV more in the first or 8 meV in the second, and that gain is counted. One that runs out of steps may have up to 50 meV left. The size correction (after Kumagai and Oba) uses a static permittivity of 35 to 39 by axis.", "The remaining notes are on the crystal's structure and ground state.", "Without spin–orbit coupling, the gap in r²SCAN of a compound of Pb, Bi or Po can be far wider than the real one, as it is in PbTe and Bi₂Te₃."], "caution": "Some of these results are doubtful; see the notes after them.", "values": {"host_band_gap_eV": 0.94, "stable_charges": null, "transition_levels": [{"charges": "0/-1", "above_valence_band_eV": null, "below_conduction_band_eV": null}, {"charges": "-1/-2", "above_valence_band_eV": 0.66, "below_conduction_band_eV": 0.28}], "formation_energy_with_fermi_level_at_valence_band_top_eV": {"0": null, "-1": 3.6, "-2": 4.26}, "formation_energy_with_fermi_level_in_mid_gap_eV": 3.12, "growth_for_these_energies": {"favours_the_defect": "most", "chemical_potentials_from_elements_at_0_K_eV": {"Se": -0.9}, "in_equilibrium_with": ["elemental Bi", "elemental Ru"]}, "opposite_growth": {"chemical_potentials_from_elements_at_0_K_eV": {"Se": -0.7}, "in_equilibrium_with": ["solid RuSe₂ from the Materials Project", "solid Bi₂Se₃ from the Materials Project"], "adds_to_formation_energy_eV": 0.2}, "unpaired_electrons": {"-1": 1, "-2": 0}, "capture_of_a_carrier": {"charge_before": -2, "captures": "hole", "zero_phonon_line_eV": 0.66, "relaxation_energy_eV": 0.11, "mean_phonon_energy_meV": 19, "huang_rhys_factor": 5.6, "classical_barrier_to_nonradiative_capture_eV": 0.72, "emission_peak_if_radiative_eV": 0.55, "emission_width_at_300_K_eV": 0.18}}, "structure": {"cell": {"a": 6.55, "b": 6.444, "c": 6.568, "beta": 113.34}, "sites": [["Bi", "4e", 0.145, 0.1375, 0.3749], ["Ru", "4e", 0.2966, 0.5123, 0.3024], ["Se", "4e", 0.3524, 0.6356, 0.6761]], "relaxed_in": "r²SCAN", "starting_structure": "a calculated one, made by putting other elements into a structure from the Materials Project or the Crystallography Open Database and relaxing it with the learned potential PET-OMat"}, "ground_state": {"method": "r²SCAN", "program": "our DFT code", "energy_above_hull_meV_per_atom": 0, "magnetic_order": "none"}, "notes_on_the_results": {"notes": ["Aligned by the mean electrostatic potential, HSE06's valence-band top lies 0.33 eV below r²SCAN's, and its conduction-band bottom 0.13 eV above r²SCAN's, whose gap is 0.49 eV with the supercell's settings. These values leave out spin–orbit coupling, which narrows the ground state's gap by 0.05 eV. Unless it is said below, a deep level stays put while those edges move, so its depth changes by that edge's shift.", "The level (0/−1) isn't given: a further hole may well be held like the one before it, but this method can't show how deeply. Whatever that state's energy, the charges +1 and −1 cross 0.43 eV above the valence-band top and 0.51 eV below the conduction-band bottom, so the acceptor level is at least that deep.", "At a charge of −1, with one unpaired electron and 76% of the atoms' spin on two Ru, its 3 nearest Ru (at first 2.44 to 2.49 Å away) move about 0.1 Å outwards, and its nearest Bi (at first 2.84 Å away) moves about 0.5 Å inwards. At a charge of +1, with one unpaired electron and 71% of the atoms' spin on two Ru, its 3 nearest Ru (at first 2.44 to 2.49 Å away) move about 0.1 Å outwards, and its nearest Bi (at first 2.84 Å away) moves about 0.1 Å outwards. At a charge of −2, its 3 nearest Ru (at first 2.44 to 2.49 Å away) move about 0.15 Å outwards, and its nearest Bi (at first 2.84 Å away) moves about 0.5 Å inwards.", "At a charge of −2 the defect can capture a hole from the valence-band top, which frees 0.66 eV. The atoms then move, by 2.1 amu^½ Å in mass-weighted distance, and give 0.11 eV to phonons, so the emission peaks at 0.55 eV. By the forces that set off that motion, the phonons' mean energy is 19 meV, and so the Huang–Rhys factor is 5.6. That makes the band 0.11 eV wide at half its height in the cold, and 0.18 eV at 300 K. The two states' parabolas cross 0.72 eV up, which is the classical barrier to capture without light. Any error in HSE06's gap passes into these energies. Stiff modes rule the phonons' mean energy, so the Huang–Rhys factor is a lower bound. In our tests in GaN, this method's emission peaks were 0.15 to 0.9 eV too low.", "That near the conduction-band bottom, and at so high a charge, (−1/−2) may not lie in the gap at all, given the error of the correction for the cell's size.", "These further numbers aren't settled. By r²SCAN's own states, at +3, +2, +1, 0, −1 and −2, (0/−1) lies 0.26 eV inside the valence band. A carrier in a wide orbital is counted from its band edge there, and moves with it from r²SCAN to HSE06. The energy of so spread a hole depends on the cell. At its one k-point, the perfect crystal's highest filled level lies 0.19 eV below the valence-band top.", "Whether a charge more positive than 0 is stable isn't known, since that turns on an energy that this method can't give.", "These numbers aren't settled, and are only for information. The charges that came out stable are +1, −1 and −2. With the Fermi level at the valence-band top, the formation energy came out at 3.40 eV at a charge of +3, 3.17 eV at +2, 2.73 eV at +1 and 3.59 eV or less at 0. A bound isn't a run's energy, but that of the next charge with a weakly bound carrier added. Counted from the valence-band top, the runs put the level (+1/−1) at 0.43 eV."]}, "run_times": {"this_property": ["Our DFT code, r²SCAN single point (12 atoms, 40 k-points): 11 s on 4 vCPUs (AMD EPYC).", "Our DFT code, HSE06 single point with band energies (12 atoms, 64 k-points, bands at 6 k-points): 3.3 min on 16 vCPUs (AMD EPYC).", "Our DFT code, HSE06 single point (12 atoms, 64 k-points): 2.4 min on 16 vCPUs (AMD EPYC).", "Our DFT code, r²SCAN single point with band energies (12 atoms, 80 k-points, bands at 4 k-points): 16 s on 4 vCPUs (AMD EPYC).", "Our DFT code, r²SCAN DFPT Γ-point phonons, permittivity and Born charges with their ground state (12 atoms, 150 k-points, further k-points of its own for the field's response): 4.4 min on 16 vCPUs (AMD EPYC).", "pydefect, finite-size charge corrections, 21 runs: 2 to 4 s each on 4 vCPUs (AMD EPYC), summing to 50 s.", "Its runs, timed or not, include those on the perfect crystal, and any on an element, but not those behind its hull of competing phases."]}}